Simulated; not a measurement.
{"formula": "Ti2AgSn", "space_group": "P4/mmm", "property": "Mössbauer parameters", "of": {"nucleus": "119Sn"}, "method": {"name": "r²SCAN", "program": "dft", "known_error": "In our tests its isomer shifts missed 27 measured ones by 0.12 mm/s on average, and its splittings were typically a quarter off, and too large for tin(II)."}, "notes": ["The parameters are for atoms at rest. Velocities are for the γ ray of 23.87 keV. The splitting has the sign of eQVzz, for the excited level's tabulated quadrupole moment Q of −132 mb (Stone, IAEA, INDC(NDS)-0833, 2021).", "The hyperfine field rests on the calculated magnetic order, leaves out its orbital and dipolar parts, and isn't given as a value. At Sb in Pd₂MnSb it was 15% too large (Phys. Rev. C 13, OSTI 7362589).", "The isomer shift is against CaSnO₃ or SnO₂, from the density at the nucleus by a straight line that is fitted to the measured shifts of 27 sites. How well it ranks similar crystals hasn't been tested.", "Spin–orbit coupling is left out, which can move the gradients at and beside Sn. In our tests it moved some heavy elements' by next to nothing, and Bi's in Bi₂Se₃ by over half.", "The gradients are those of the magnetic state, whose order, uneven filling of the orbitals or slight distortion can give a site a gradient or an asymmetry that the structure's symmetry forbids.", "The remaining notes are on the crystal's structure and ground state.", "r²SCAN can give a metal moments that are too large, or that the real one lacks, and can choose the wrong order."], "structure": {"cell": {"a": 4.122, "c": 4.286}, "sites": [["Ti", "2e", 0, 0.5, 0.5], ["Ag", "1a", 0, 0, 0], ["Sn", "1c", 0.5, 0.5, 0]], "relaxed_in": "r²SCAN", "starting_structure": "a calculated one from the Alexandria database"}, "values": {"sites": {"Sn": {"isomer_shift_mm_per_s": 1.61, "quadrupole_splitting_mm_per_s": 1.01, "Vzz_1e21_V_per_m2": -12.2, "asymmetry": 0, "Vzz_axis": "along c", "contact_hyperfine_field_T": null}}}, "ground_state": {"method": "r²SCAN", "program": "dft", "energy_above_hull_meV_per_atom": 58, "magnetic_order": "antiferromagnetic"}, "notes_on_the_results": {"notes": ["At Sn the calculation gives a contact hyperfine field of zero.", "By Löwdin's projections, Sn's valence shell holds 1.44 s and 3.40 p electrons, of which the p orbital along the axis of Vzz holds 1.20 electrons, and the two across it 1.10 each on average. These counts move charge from anions to cations, so they compare only between sites with like neighbours, and to about 0.03 electron. In our tests an imbalance of under 0.2 electron followed the gradient poorly. In a few test crystals an s electron was worth about +3.6 mm/s of shift, and a p electron −0.4."]}, "run_times": {"this_property": ["r²SCAN single point with electric field gradients, 2 runs (8 atoms, spin-polarised): 15 s (1,210 k-points) and 43 s (2,700 k-points) on 16 vCPUs (AMD EPYC).", "r²SCAN single point (8 atoms, 576 k-points, spin-polarised): 51 s on 4 vCPUs (AMD EPYC).", "Together these used 19 vCPU-minutes."]}}